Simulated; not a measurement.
{"formula": "Zr2NbCu", "space_group": "P4/mmm", "property": "optical response and colour of a metal", "method": {"name": "r²SCAN", "program": "dft", "known_error": "In our tests on 21 metals, its reflectance near 633 nm missed the measured one by 4 percentage points in the median, but by 19 to 28 in copper, TiN and AuAl₂, and in an earlier test by 38 in VN."}, "notes": ["The spectrum is that of independent particles, without local fields or spin–orbit coupling. The free electrons' damping isn't calculated, but taken as 0.1 eV. The transitions between bands are smeared by 0.1 eV, and their lifetimes, which would smooth peaks and dips, are left out.", "A reflectance is a flat surface's at normal incidence, and the colour is that of its mirror reflection in daylight. They and ε are means over polarisations. The film is free-standing and has that mean ε, and the sunlight is AM1.5G. The sphere is far smaller than the wavelength, and a value for a range is a mean over photon energy.", "r²SCAN puts the filled d bands of Cu too high, so any transitions from them begin too low, in a true metal by some tenths of an eV.", "The lowest plasmon is taken as the first energy at which ε₁ rises through zero with an ε₂ under 2, or under 5 if that zero is sharp. The strongest peak of energy loss can lie far higher. Over 8 eV ε₁ often grazes zero, so the plasmon can be many eV wide, and another zero could have counted. Its energy hasn't been tested against measurement."], "structure": {"cell": {"a": 3.399, "c": 6.493}, "sites": [["Zr", "2g", 0, 0, 0.2554], ["Nb", "1c", 0.5, 0.5, 0], ["Cu", "1d", 0.5, 0.5, 0.5]], "relaxed_in": "r²SCAN", "starting_structure": "a calculated one from the Alexandria database"}, "values": {"unscreened_plasma_energy_of_free_electrons_eV": 5.23, "least_unscreened_plasma_energy_over_polarisations_eV": 4.49, "polarisation_of_plasmon_and_onset": "across c", "lowest_plasmon_eV": 11.09, "interband_onset_eV": null, "reflectance_percent": {"450 nm": 53, "550 nm": 55, "633 nm": 60, "650 nm": 61}, "permittivity_at_633_nm": {"ε1": -6.0, "ε2": 19}, "interband_ε2": {"0.5 eV": 85, "0.75 eV": 55, "1 eV": 46, "1.25 eV": 37, "1.5 eV": 23, "2 eV": 18, "3 eV": 14, "5 eV": 12}, "plasmonic_quality_−ε1/ε2_at_633_nm": 0.31, "colour_CIELAB": {"L*": 79, "a*": 2, "b*": 3, "C*": 4}, "sunlight_absorbed_by_an_opaque_piece_percent": 35, "daylight_through_a_10_nm_film_percent": 25, "width_of_hyperbolic_range_eV": 0.0, "absorption_of_a_small_sphere_in_water_um2_per_um3": {"400 to 700 nm": 16, "700 to 1350 nm": 4.3}, "mean_interband_ε2_from_800_to_2500_nm": 46}, "ground_state": {"method": "r²SCAN", "program": "dft", "energy_above_hull_meV_per_atom": 90, "magnetic_order": "none"}, "notes_on_the_results": {"notes": ["The free electrons' plasma energy is 5.23 eV (5.6 across c and 4.5 along c). The plasmon is given for light polarised across c, where the crystal conducts best. That polarisation's ε₁ first rises through zero at 3.38 eV, but with an ε₂ of 12 that is too damped to count as a plasmon. The lowest zero that is sharp, or has little loss, is the plasmon at 11.09 eV.", "For light polarised across c, the ε₂ of the transitions between bands is already over 1 at 0.3 eV, the lowest energy that is looked at, so no onset is given. A clear window, in which it stays under 1 just above the plasmon, is looked for only where the plasmon lies under 5 eV.", "The absorption of a small sphere of it in water has no strong, clear peak between 0.5 and 5 eV, but rises to 43 μm² per μm³ by 5 eV. The sphere's plasmon needs ε₁ near −3.5 and a small ε₂.", "From 2.41 eV to 2.83 eV, ε₁ is negative for one polarisation and positive for another, and that is the widest of several such stretches. But to count as hyperbolic it has to be larger in size than ε₂ in both, and no such range is 0.05 eV wide. Within that stretch it comes nearest at 2.60 eV, where ε is −3.4 + 15i across c and 2.1 + 18i along c."]}, "run_times": {"this_property": ["r²SCAN single point with independent-particle optics (4 atoms, 810 k-points, 405-point k-mesh for the optics, 68 bands, k·p interpolation between the k-points): 43 s on 4 vCPUs (Intel Xeon)."]}}